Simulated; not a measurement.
{"formula": "Y4Rh2Ga", "space_group": "R-3m", "property": "optical response and colour of a metal", "method": {"name": "r²SCAN", "program": "dft", "known_error": "In our tests on 21 metals, its reflectance near 633 nm missed the measured one by 4 percentage points in the median, but by 19 to 28 in copper, TiN and AuAl₂, and in an earlier test by 38 in VN."}, "notes": ["The spectrum is that of independent particles, without local fields or spin–orbit coupling. The free electrons' damping isn't calculated, but taken as 0.1 eV. The transitions between bands are smeared by 0.1 eV, and their lifetimes, which would smooth peaks and dips, are left out.", "A reflectance is a flat surface's at normal incidence, and the colour is that of its mirror reflection in daylight. They and ε are means over polarisations. The film is free-standing and has that mean ε, and the sunlight is AM1.5G. The sphere is far smaller than the wavelength, and a value for a range is a mean over photon energy.", "The lowest plasmon is taken as the first energy at which ε₁ rises through zero with an ε₂ under 2, or under 5 if that zero is sharp. The strongest peak of energy loss can lie far higher. Over 8 eV ε₁ often grazes zero, so the plasmon can be many eV wide, and another zero could have counted. Its energy hasn't been tested against measurement."], "values": {"unscreened_plasma_energy_of_free_electrons_eV": 3.53, "least_unscreened_plasma_energy_over_polarisations_eV": 3.47, "polarisation_of_plasmon_and_onset": "none, as they are those of the mean ε", "lowest_plasmon_eV": 11.85, "interband_onset_eV": null, "reflectance_percent": {"450 nm": 38, "550 nm": 44, "633 nm": 46, "650 nm": 49}, "permittivity_at_633_nm": {"ε1": -0.67, "ε2": 11}, "interband_ε2": {"0.5 eV": 57, "0.75 eV": 41, "1 eV": 35, "1.25 eV": 25, "1.5 eV": 19, "2 eV": 11, "3 eV": 10, "5 eV": 11}, "plasmonic_quality_−ε1/ε2_at_633_nm": 0.06, "colour_CIELAB": {"L*": 72, "a*": 0, "b*": 6, "C*": 6}, "sunlight_absorbed_by_an_opaque_piece_percent": 46, "daylight_through_a_10_nm_film_percent": 37, "width_of_hyperbolic_range_eV": 0.0, "absorption_of_a_small_sphere_in_water_um2_per_um3": {"400 to 700 nm": 20, "700 to 1350 nm": 6.8}, "mean_interband_ε2_from_800_to_2500_nm": 34}, "structure": {"cell": {"a": 4.882, "c": 23.723}, "sites": [["Y", "6c", 0, 0, 0.1282], ["Y", "6c", 0, 0, 0.3798], ["Rh", "6c", 0, 0, 0.2516], ["Ga", "3a", 0, 0, 0]], "relaxed_in": "r²SCAN", "starting_structure": "a calculated one from the Alexandria database"}, "ground_state": {"method": "r²SCAN", "program": "dft", "energy_above_hull_meV_per_atom": 85, "magnetic_order": "none"}, "notes_on_the_results": {"notes": ["The free electrons' plasma energy is 3.53 eV (3.5 across c and 3.7 along c). The mean ε₁ first rises through zero at 1.99 eV, but with an ε₂ of 11 that is too damped to count as a plasmon. The lowest zero that is sharp, or has little loss, is the plasmon at 11.85 eV.", "Up to 8 eV, the mean ε₂ of the transitions between bands has a local peak of 12 at 4.5 eV. It is already over 1 at 0.3 eV, the lowest energy that is looked at, so no onset is given. A clear window, in which it stays under 1 just above the plasmon, is looked for only where the plasmon lies under 5 eV.", "At 633 nm, by axis, ε is 1.0 + 12i across c and −4.1 + 8.7i along c. Depending on the polarisation, it reflects 43% across c and 52% along c, a contrast of 9 points.", "The absorption of a small sphere of it in water has no strong, clear peak between 0.5 and 5 eV, but rises to 49 μm² per μm³ by 5 eV. The sphere's plasmon needs ε₁ near −3.5 and a small ε₂.", "From 1.90 eV to 2.30 eV, ε₁ is negative for one polarisation and positive for another, and that is the widest of several such stretches. But to count as hyperbolic it has to be larger in size than ε₂ in both, and no such range is 0.05 eV wide. Within that stretch it comes nearest at 2.06 eV, where ε is 2.0 + 13i across c and −1.4 + 8.8i along c."]}, "run_times": {"this_property": ["r²SCAN single point with independent-particle optics (7 atoms, 392 k-points, 124 bands, k·p interpolation between the k-points): 2.1 min on 4 vCPUs (Intel Xeon)."]}}